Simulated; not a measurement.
{"step": "Al(CH3)3* + CuI* → Al(CH3)3I* + Cu*", "face": "θ-CuAl₂(001)", "about": "Part of a network of reactions for the thermal atomic layer deposition of CuAl2 on itself. The slab was cut from the crystal at rev-vdW-DF2's lattice (a = 6.044, c = 4.870 Å), and is 7.1 Å thick, with its lowest 55% of atoms held and Al outermost. In rev-vdW-DF2 it had the lowest surface energy of 29 endings of 9 low-index faces that aren't polar, each in its smallest cell, at chemical potentials midway between those of the film's equilibria with its two neighbouring solids. In rev-vdW-DF2's tests of this slab with Cl, CO and an adatom, a finer k-mesh than the energies' moved an energy of adsorption by up to 0.07 eV (5.8%), a wider cell (where the site was the same) by 0.02 eV (1.8%), and more held layers by 0.10 eV (8.0%), where the percentages are of those energies' mean size. The film is taken to be this form of the crystal, though it may grow in another, or be amorphous.", "method": "Plane-wave PAW DFT in our DFT code. rev-vdW-DF2 made the structures and vibrations, from starts that learned potentials proposed, and r²SCAN+rVV10, optB88-vdW and RPBE are single points on those structures. optB88-vdW is close kin to rev-vdW-DF2, so their agreement shows little, and RPBE has no dispersion, so it binds large fragments too weakly. A star marks what is adsorbed. Each fragment is alone in its cell on a clean face, where a film that grows is crowded and rough. Energies are electronic, with no zero-point energy unless they say so. The slab is Al64Cu24, with its lowest 48 atoms held, in a cell of 1.46 nm² by 25 Å, with a dipole correction. Its k-mesh is 3×3 for structures and 3×3 for energies, which are extrapolated from a Gaussian smearing of 0.2 eV. Each energy had a search for lower electronic states. rev-vdW-DF2's also tested for a magnet, and the other methods have spin only where it found one. Wavenumbers are with the slab held still, so by the reduced mass the stretch of a bond to one of its atoms is too low, by up to about half where that atom is much the lighter. Reactants and products are each at their lowest found, and apart, from runs that aren't among those timed here. For a metal complex that any cycle doses, a whole silane, H2, O2, O3 and N2O, that is only among the forms in which it lands from the gas. Atoms count as bonded within 1.22 times the sum of their covalent radii plus 0.1 Å, and hollows of different stacking aren't told apart.", "search": "The learned potential PET-MAD began 18 scans and 40 guesses with the bonds half made, and refined the lowest, which it also tried at 24 other places. Another learned potential climbed from 32 copies of the lowest tops. DFT tried 3 of the lowest paths, and a lower one may exist. Moves between sites and conformers are taken to be faster than the step. One calculator jumped between all these structures, which is the likely cause of any warning on its trajectory's energy.", "known_errors": ["Against 15 barriers of small molecules on Ru, Rh, Ir and NiAl, derived from measurements (three are those of functionals that match molecular beams, one of them RPBE), the mean absolute error was 0.41 eV (46% of the mean size) in rev-vdW-DF2, 0.50 (55%) in r²SCAN+rVV10, 0.35 (39%) in optB88-vdW and 0.16 (18%) in RPBE. On average rev-vdW-DF2 put the 7 from the gas 0.56 eV (77%) too low, the 5 splittings on the surface 0.29 eV (31%) too low and the 3 recombinations 0.28 eV (22%) too high. In rev-vdW-DF2, 29 differences between them of over 0.2 eV (0.87 on average) were 58% off, and 86% had the right sign. So rev-vdW-DF2 missed our pass mark (0.2 eV and 25%, with differences under 50% off and 85% right in sign). RPBE met it. Trends between faces are barely tested. No measured case had a halogen, a precursor or a large ligand, or was on Mo or a silicide.", "In all 26 whole reactions that were checked against tabulated enthalpies (of metal halides, carbonyls and RuO₄), all four methods put the way from the gaseous precursor to the film too far uphill, by a mean 1.6 to 1.9 eV a molecule (47% to 57% of the mean size). Their spread doesn't show this error, and how it's shared among the steps is unknown.", "A random 162 steps were searched again on PET-MAD alone, about three times as hard and from another seed. In rev-vdW-DF2 its top was over 0.1 eV lower (about 14% of a typical barrier) in 24, and that much higher in 11. Only 10 of the lower ones were converged saddles that lead to the products, and those were at most 0.5 eV lower.", "As a test of the program alone, VASP made r²SCAN+rVV10 single points on the same structures for 1099 steps of smaller fragments without spin. Its barriers differed from our DFT code's by a mean 0.004 eV (0.6% of their mean size), and by at most 0.03."], "outcome": "On the lowest proposed path DFT couldn't converge this step's saddle, so the barrier is only an estimate, which may be too high or too low. The top is no stationary point: DFT relaxed it with its reacting coordinates held where PET-MAD's path was highest, and with springs on any other bond within the adsorbate that was about to part. ", "reaction_energy_eV": {"rev-vdW-DF2": 0.44, "r²SCAN+rVV10": 0.43, "optB88-vdW": 0.37, "RPBE": 0.4, "range": "0.07 eV, 17% of their mean size (0.07 eV without RPBE)", "signs": "agree"}, "in_rev-vdW-DF2": {"apart": {"Al(CH3)3*": "Al to 2 Al; C to 1 Al", "CuI*": "Cu to 4 Al and 1 Cu; I to 1 Al", "Al(CH3)3I*": "C to 1 Al; I to 1 Al", "Cu*": "Cu to 4 Al and 2 Cu"}, "at_the_top": {"bonds_to_the_slab_Å": {"Al1–Al(s)": [2.78, 2.9, 3.03], "C10–Al(s)": [2.07], "Cu14–Al(s)": [2.38, 2.41, 2.51], "I15–Al(s)": [2.72]}, "own_bonds_Å": {"Al1–C2": 2.0, "Al1–C6": 1.99, "Al1–C10": 2.42, "Al1–I15": 3.05}, "bader_charge_e": -1.91, "bader_charges_e": {"Al1": 1.86, "C2": -0.71, "C10": -0.79, "Cu14": -0.86, "I15": -0.67}, "work_function_eV": {"clean": 4.06, "with_it": 4.22}, "largest_move_of_a_slab_atom_Å": 0.51, "wavenumbers_cm-1": "47i 6 45 68 70 85 97 107 115 128 129 145 148 177 190 207 274 288 394 513 578 618 647 648 667 694 711 1164 1173 1234 1358 1390 1391 1397 1400 1415 2899 2904 2912 2947 2975 2987 2991 3006 3022", "structure_Å": "Al1 0.00 0.00 2.42; C2 1.06 1.52 3.16; H3 2.13 1.44 2.92; H4 0.72 2.52 2.85; H5 0.96 1.49 4.26; C6 -1.03 -1.45 3.32; H7 -0.61 -2.44 3.10; H8 -0.96 -1.28 4.41; H9 -2.10 -1.45 3.06; C10 1.93 -1.45 2.47; H11 1.82 -2.53 2.69; H12 1.58 -0.95 3.39; H13 3.01 -1.22 2.46; Cu14 -5.12 -0.13 1.64; I15 -2.51 1.70 2.81; Al(s) -1.13 -0.58 -0.05; Al(s) 0.80 1.33 -0.04; Al(s) 1.73 -1.48 0.41; Al(s) -7.03 -0.51 0.05; Al(s) -5.15 1.58 -0.01; Al(s) -4.13 -1.76 0.16; Al(s) -2.24 2.40 0.20"}}, "notes": ["Past the top further bonds part, to give Al(CH3)2I* + Cu* + CH3*, so the path doesn't end at the equation's products, and any backward rate follows only from detailed balance."], "doubts": ["Some of these results are doubtful; see the notes after them."], "notes_on_the_results": {"doubts": ["Cu* moves distant atoms of the slab by up to 0.63 Å, so its energy may include a change of the face itself."]}, "run_times": ["a search for a fragment's poses with the learned potential PET-MAD (101 atoms): 683 s on 16 vCPUs (AMD EPYC).", "a search for a step's saddles with the learned potential PET-MAD (103 atoms): 2,461 s on 16 vCPUs (AMD EPYC).", "rev-vdW-DF2 search for a saddle and its ends in our DFT code, with the learned potential PET-MAD choosing the steps (103 atoms): 4,443 s on 32 vCPUs (AMD EPYC).", "rev-vdW-DF2 relaxation of a slab in our DFT code (88 atoms): 45 s on 16 vCPUs (AMD EPYC).", "rev-vdW-DF2 single point on a slab in our DFT code, with a search for lower electronic states, 3 runs (88 to 103 atoms): 29 to 414 s each on 16 vCPUs (AMD EPYC).", "r²SCAN+rVV10 single point on a slab in our DFT code, with a search for lower electronic states, 2 runs (88 to 103 atoms): 112 to 254 s each on 16 vCPUs (AMD EPYC).", "optB88-vdW single point on a slab in our DFT code, with a search for lower electronic states, 2 runs (88 to 103 atoms): 32 to 76 s each on 16 vCPUs (AMD EPYC).", "RPBE single point on a slab in our DFT code, with a search for lower electronic states, 2 runs (88 to 103 atoms): 34 to 54 s each on 16 vCPUs (AMD EPYC).", "searches for saddles and their ends with a learned potential, and not DFT (103 atoms): 49 s on one shared H100.", "rev-vdW-DF2 force constants of an adsorbate by finite differences in our DFT code, 3 runs (103 atoms): 998 to 1,376 s each on 16 vCPUs (AMD EPYC, Intel Xeon)."]}